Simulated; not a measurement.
{"formula": "Ba2InSbTe5", "space_group": "Cmc2_1", "property": "spin–orbit splittings at the band edges", "method": {"name": "r²SCAN with spin–orbit coupling", "program": "dft", "known_error": "In our tests on 11 semiconductors with no atom heavier than tellurium, r²SCAN's split-off energies were typically 5% under the measured ones (in Carrier and Wei, arXiv:cond-mat/0403409), while its gaps are usually too narrow, and its spin splittings have had only one test against measurement (Sakano et al., arXiv:1205.3005)."}, "notes": ["The bands, and so the gap, were made self-consistent with spin–orbit coupling, with no atom moved.", "Coordinates of k are in the reciprocal axes of the conventional cell.", "The remaining notes are on the crystal's structure and ground state.", "Without spin–orbit coupling, a narrow gap in r²SCAN+rVV10 of a compound of Sb, Te, Hg or Tl can be too wide as well as too narrow."], "structure": {"cell": {"a": 4.576, "b": 20.415, "c": 13.982}, "sites": [["Ba", "4a", 0, 0.1132, 0], ["Ba", "4a", 0, 0.1286, 0.3772], ["In", "4a", 0, 0.4356, 0.243], ["Sb", "4a", 0, 0.216, 0.6657], ["Te", "4a", 0, 0.0475, 0.6273], ["Te", "4a", 0, 0.2826, 0.0229], ["Te", "4a", 0, 0.3068, 0.3228], ["Te", "4a", 0, 0.355, 0.6866], ["Te", "4a", 0, 0.4966, 0.9138]], "relaxed_in": "r²SCAN+rVV10", "starting_structure": "a calculated one from the Alexandria database"}, "values": {"r²SCAN_gap_without_the_coupling_eV": 0.92, "r²SCAN_gap_with_the_coupling_eV": 0.85, "valence_top_at": "near k = (0.26, 0.99, 0)", "conduction_bottom_at": "near k = (0.01, 0.01, 0)", "valence_spin_splitting_meV": 58, "conduction_spin_splitting_meV": 20, "conduction_spin_splitting_coefficient_α_eV_Å": 0.71}, "ground_state": {"method": "r²SCAN+rVV10", "program": "dft", "energy_above_hull_meV_per_atom": 0, "magnetic_order": "none"}, "notes_on_the_results": {"notes": ["Without the coupling, neither edge is a threefold level that lies clear of the other bands, so no split-off energy is given.", "Spins at the valence edge: the band's two branches lie 58 meV apart, with their spins along [0 1 0]. The edge is a valley away from the k-points at which time reversal makes them meet, so it has no linear coefficient. Of such points the band comes nearest to the edge at Γ, 209 meV lower, near which its branches part by 2αk, with α of 0.36 eV Å along [0 1 0], 0.14 along [1 0 0], and next to nothing at right angles to both.", "Spins at the conduction edge: the band's two branches lie 20 meV apart. The edge lies 0.015 Å⁻¹ from Γ, where time reversal makes them meet, and 3.7 meV lower than the band there. Near Γ they part by 2αk, with a linear coefficient α of 0.71 eV Å along [1 0 0], 0.33 along [0 1 0], and next to nothing at right angles to both. The spins circle round the point at right angles to k, in Rashba's pattern. Their component along any one axis makes up at most 81% of their squared length, with each direction of k weighted by its splitting squared. Rashba's pattern makes up 90% of the spins' squared length, with the same weights."]}, "run_times": {"this_property": ["r²SCAN single point (18 atoms, 20 k-points): 31 s on 4 vCPUs (Intel Xeon).", "r²SCAN single point (18 atoms, 81 k-points): 30 s on 16 vCPUs (Intel Xeon).", "r²SCAN single point with band energies, 4 runs (18 atoms, 40 k-points): from 22 s (bands at 11 k-points) to 67 s (bands at 67 k-points) on 16 vCPUs (Intel Xeon), summing to 2.4 min.", "r²SCAN+SOC single point with band energies (18 atoms, 24 k-points, with a search for the band edges over many further k-points): 5.7 min on 16 vCPUs (Intel Xeon).", "Together these used 2.3 vCPU-hours."]}}